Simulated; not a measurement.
{"formula": "PbTi2O6", "space_group": "C2/m", "property": "point defect", "of": {"defect": "O vacancy", "site": ["O", "4i", 0.3484, 0, 0.8946]}, "method": {"name": "r²SCAN supercell at one k-point, searched from several starting structures in PBEsol, corrected for its size, and set against HSE06's band edges", "program": "VASP 6.6.1, with our DFT code for the band edges and the permittivity, and pydefect 0.10.1 for the correction", "known_error": "Seven anion vacancies' levels were 0.6 eV from measured ones on average; formation energies were 0.5 eV off for Schottky and Frenkel pairs, nearly all in halides, and a like calculation of neutral oxygen vacancies was 0.8 eV off."}, "notes": ["The remaining notes are on the crystal's structure and ground state.", "The gap in r²SCAN is typically 20 to 30% too narrow, by our tests."], "caution": "Some of these results are doubtful; see the notes after them.", "values": {"host_band_gap_eV": 2.22, "stable_charges": [2, 1, 0], "further_charges_may_be_stable": true, "transition_levels": [{"charges": "+2/+1", "above_valence_band_eV": 2.19, "below_conduction_band_eV": 0.04, "kind": "shallow donor"}, {"charges": "+1/0", "above_valence_band_eV": 2.21, "below_conduction_band_eV": 0.01, "kind": "shallow donor"}], "formation_energy_with_fermi_level_at_valence_band_top_eV": {"+2": -2.68, "+1": -0.49, "0": 1.72}, "formation_energy_with_fermi_level_in_mid_gap_eV": -0.45, "growth_for_these_energies": {"chemical_potentials_from_elements_at_0_K_eV": {"O": -0.06}, "in_equilibrium_with": ["the phases into which the crystal would decompose, in its place", "solid PbO₂ from the Materials Project", "solid TiO₂ from the Materials Project", "solid PbTi₃O₇ from the Materials Project"]}}, "structure": {"cell": {"a": 9.827, "b": 3.657, "c": 6.711, "beta": 115.84}, "sites": [["Pb", "2a", 0, 0, 0], ["Ti", "4i", 0.177, 0, 0.6155], ["O", "4i", 0.0156, 0, 0.6932], ["O", "4i", 0.2899, 0, 0.4145], ["O", "4i", 0.3484, 0, 0.8946]], "relaxed_in": "r²SCAN", "starting_structure": "a calculated one, made by putting other elements into a structure from the Materials Project or the Crystallography Open Database and relaxing it with the learned potential PET-OMat"}, "ground_state": {"method": "r²SCAN", "program": "our DFT code", "energy_above_hull_meV_per_atom": 17, "magnetic_order": "none"}, "notes_on_the_results": {"notes": ["Charges from +2 to 0 were calculated, in a supercell of 72 atoms whose images lie 9.8 Å apart. There, at one mean-value k-point, away from Γ, VASP relaxed eight defect structures with PBEsol, and then, with r²SCAN, the best at each charge that the defect held. A relaxation stops, often at its first step in the second functional, once it is predicted to gain under 4 meV more in the first or 8 meV in the second, and that gain is counted. One that runs out of steps may have up to 50 meV left. The size correction (after Kumagai and Oba) uses a static permittivity of 19 to 50 by axis. Of three sites it is on the one that is lowest at a charge of +2, by 0.81 and 1.15 eV in PBEsol. Its other charges were started only there, and on another site its levels may differ.", "Aligned by the mean electrostatic potential, HSE06's valence-band top lies 0.57 eV below r²SCAN's, and its conduction-band bottom 0.27 eV above r²SCAN's, whose gap is 1.38 eV with the supercell's settings. These values leave out spin–orbit coupling, which widens the ground state's gap by 0.02 eV. Unless it is said below, a deep level stays put while those edges move, so its depth changes by that edge's shift.", "The level (+2/+1) is shallow: no deeper state of its electron was found by a search that began in PBEsol, and a hydrogen-like model with a calculated band mass of 0.67 free-electron masses binds it by roughly 0.038 eV. The level (+1/0) is shallow: no deeper state of its electron was found by a search that began in PBEsol, and a hydrogen-like model with a calculated band mass of 0.67 free-electron masses binds it by under 0.01 eV.", "At a charge of +2, its nearest Ti (at first 1.90 Å away) moves about 0.35 Å outwards, and its 2 nearest Pb (at first 2.27 Å away) move about 0.35 Å outwards.", "By these energies the crystal can't form from O₂ at 1000 K and 1 bar (−1.10 eV for O), so, of the growths that its competing phases allow, the one that needs the least of that gas is taken, whether or not it is the best. These energies put the crystal 17 meV per atom above its competing phases of other formulas, which is within the functional's error, so it is taken as level with them, which narrows the chemical potentials' range or fixes them.", "No run was made at a negative charge, since the search stops where PBEsol shows no level of the defect's own for more electrons, so such a state isn't ruled out.", "With the Fermi level less than 1.34 eV above the valence-band top its energy is below zero, so it would form until it had pushed the Fermi level back."]}, "run_times": {"this_property": ["Our DFT code, r²SCAN single point (9 atoms, 100 k-points): 9 s on 4 vCPUs (Intel Xeon Platinum 8488C).", "Our DFT code, HSE06 single point with band energies (9 atoms, 144 k-points, bands at 1 k-point): 53 s on 16 vCPUs (AMD EPYC).", "Our DFT code, r²SCAN single point with band energies (9 atoms, 225 k-points, bands at 4 k-points): 12 s on 4 vCPUs (AMD EPYC).", "Our DFT code, r²SCAN DFPT Γ-point phonons, permittivity and Born charges with their ground state (9 atoms, 144 k-points, further k-points of its own for the field's response): 31 s on 16 vCPUs (AMD EPYC).", "pydefect, finite-size charge corrections, 6 runs: 2 to 3 s each on 4 vCPUs (AMD EPYC), summing to 14 s.", "Its runs, timed or not, include those on the perfect crystal, and any on an element, but not those behind its hull of competing phases."]}}